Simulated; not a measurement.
{"defect": "a vacancy of N", "passivant": "F", "place": "2.1 Å into the amorphous Si₃N₄ from interface 1, Si(001) under Si₃N₄", "stack": "Si₃N₄ on Si(001)", "series": ["the passivants of one N vacancy (at N224, a vacancy of N) in a stack of Si₃N₄ on Si(001), by the passivant", "F at the N vacancy of amorphous Si₃N₄ in a stack of Si₃N₄ on Si(001), by its depth at interface 1, Si(001) under Si₃N₄"], "model": "The clean cell has 253 atoms and is 11.5 × 11.5 Å in the plane. It repeats 19 Å of Si and 10 Å of amorphous Si₃N₄, with no vacuum. In the plane the Si has r²SCAN's lattice constant (a = 5.444 Å). The film is one small network of about 2.9 g/cm³, which stands in for the glass. 12% of its atoms are H, which its band edges and permittivity leave out. The channel's atoms with one, two and three bonds to N number 1, 6 and 2 at interface 1, and 2, 5 and 3 at interface 2. The cell has one twofold N atom and one fourfold N atom. The cell is one of 48 networks that were annealed by switching bonds under a model of springs, with 18 H atoms on chosen sorts of site. The learned potential PET-MAD relaxed the lowest, and r²SCAN chose among eight for a low energy, a clean gap, a small field in the channel and a usual density. The cell was aged until 47 anneals and pushes with PET-MAD proposed nothing that r²SCAN put 0.01 eV lower. r²SCAN then relaxed its atoms and its period. A real interface has many local structures, and this is only one.", "method": "Plane-wave PAW DFT in our DFT code, with waves that fade out about a cutoff of 510 eV and end at 561, the one k-point (¼, ¼, ¼) and 0.01 eV of Gaussian smearing. The meta-GGA r²SCAN and the screened hybrid HSE06 each relaxed all the atoms, at a fixed lattice. The learned potential PET-MAD, which knows no charge, relaxed 70 starts of the bare defect and 48 with the passivant, and proposed their forms. Rough neutral single points, and then the relaxed states' orbitals, suggested which charges could be stable with the Fermi level between about -1.5 and 2.7 eV on HSE06's scale below. No charge past ±4 was tried, nor past ±2 in a cell that differs from the clean one only by an O atom or an added H. r²SCAN relaxed the likeliest forms, and any that were built by rule, with the charge +3, +1, 0 or −1 when bare and +2, +1, 0, −1 or −2 with the passivant. In each charge that the bare defect or the passivated one held, it also relaxed any new form among the lowest two that another learned potential found from those forms and 32 or more distortions. For the bare and the passivated defect that search had two rounds, whose starts and forms are counted together, repeats included. The second had more and other distortions, and handed up to twice as many forms to r²SCAN. The search also started again from lower forms that other searches of this cell had reached. The bare defect's new moves were then tried in the passivated cell too. After that, each cell was started from the other's stable states, with the passivant taken out or put in as ions. HSE06 relaxed the lowest of them, and further starts. Each charge's lowest state was then solved again with a free spin and a search for lower electronic states. A charge counts only if it stays at the defect, and its periodic images are removed by this study's own solution of Komsa and Pasquarello's model for layered dielectrics. The single points are only of the charges that HSE06 holds. So small a cell can't show a shallow level. A layer's band edges are calculated apart, in the same functional on a k-mesh, and lined up by the potential at its inner atoms. They are the bulk material's, and lack a thin layer's confinement, though a monolayer's are those of the lone sheet. A crystal's have r²SCAN's shift from spin–orbit coupling, which nothing else has, and a glass's lie in the tails of its bands. No energy has vibrations or temperature.", "known_errors": "Against 10 measured activation energies of H₂'s reaction with dangling bonds and of the H's loss, with zero-point terms, HSE06 was 0.35 eV off on average (16% of their size). That missed our marks, but beat predicting no change between like cases. The others' mean misses were: HISS 0.36 eV (17%), r²SCAN 0.39 eV (18%). At the Si and Ge of a channel, its barriers counted from H₂ in the gas were on average 0.33 eV too low (21%), and its energies to free an H atom 0.48 eV too high (18%). Some of the measured barriers count from H₂ dissolved in the oxide, which could move that first error by 0.1 eV (6%) either way. Those are all in Si, SiGe, SiC or SiO₂, and no other material's, passivant's or step's energy was checked. r²SCAN's anharmonic X–H stretches were on average 2.6% from 12 measured ones, some of them on free surfaces. That failed our check, as it did no better between like cases than predicting no change. Against 10 measured levels of dangling bonds at Si and SiC under SiO₂, HSE06 was 0.58 eV off on average (28% of the gap). That failed our check, as it did no better between like cases than predicting no change. On Si its +1/0 levels were on average 0.31 eV too low (28%), and its 0/−1 levels 0.13 eV too high (12%). On SiC those of a C adatom over a second-layer C, which may not be the measured centre, were 2.01 eV too high (62%). Against 46 measured levels of main-group defects in bulk crystals, placed in the middle of such stacks' channels, HSE06 gave a value for 43, and was 0.13 eV off on average (7% of the gap). That missed our marks, but beat predicting no change between like cases. Against 24 measured levels of transition metals placed likewise, HSE06 was 0.18 eV off on average (13% of the gap). That passed our check. Against 9 measured levels in insulators, which are less surely assigned, HSE06 gave a value for 7, and was 0.54 eV off on average (8% of the insulator's calculated gap), mostly too low. That missed our marks, but beat predicting no change between like cases. Against 36 measured valence offsets at insulators, HSE06 was 0.73 eV off on average (36% of their size), mostly too low. That missed our marks, but beat predicting no change between like cases. HSE06's isotropic hyperfine couplings were a median of 22% from 9 measured ones. That missed our marks, but beat predicting no change between like cases. This stack's HSE06 barrier for holes from Si into amorphous Si₃N₄, as a mean over its interfaces, is 0.43 eV (23%) under the median of 5 laboratories' measurements. This stack's HSE06 barrier for electrons from the valence edge of Si into amorphous Si₃N₄, as a mean over its interfaces, is 0.20 eV (6%) under one laboratory's measurement. At the nitride's K centre (a dangling bond on Si with three N behind it), HSE06 had the neutral's spin on that Si, as measured, at 6 of 6 sites, and the measured negative U at 2 of 6 sites (with no value at 1). The mean of its two levels was 1.22 eV too low (27% of the gap). This is no independent check. A 4×4 k-mesh moved r²SCAN's formation energies of seven defects by up to 0.03 eV (about 1%) in a stack on Si that is 12 Å wide, and a Si vacancy's by 0.18 eV (about 5%) in one of 11 Å. The search for forms had one round unless the method says two, and it can miss a lower one, above all in a glass. After one round, a harder search put some charge over 0.1 eV lower in r²SCAN in 18 of 70 random defects, by 0.55 eV on average (19% of those formation energies) and up to 1.3. After two, a third round did so in 8 of 50 others, by 0.47 eV on average (23% of those formation energies) and up to 1.0. A state with fewer than two unpaired electrons had our DFT code's light search for lower electronic states, and its standard one lowered none of 180 such states. In 139 defects, VASP's r²SCAN levels on the same structures differed by 0.02 eV on average (0.8% of the first layer's HSE06 gap). In 73 cases drawn at random, a wider search from another seed found a passivated form over 0.1 eV lower in r²SCAN for 21, by up to 3.44 eV (74% of its binding energy). In 69 cases, VASP's r²SCAN binding energy on the same structures differed by 0.03 eV on average (0.5%).", "notes": ["This site's other passivants may count from the higher form, so their energies needn't compare with these.", "The lone interstitial: In HSE06's charge −1 it brings the new bond Si176–F254.", "At a level outside the gap of Si, one of the two charges would in time give its carrier to those bands. It stays at the defect here, since this thin cell's gap is wider or its own atoms hold it.", "Bare: In HSE06's charge +1, 0 and −1 the stack has rebonded well beyond the defect, and an atom over 5 Å away has moved by over 1 Å. Its energy and levels include that rearrangement.", "Bare: In HSE06's charge +1, 0 and −1 one of the stack's own H atoms has left its bond (N141–H142), which makes another defect. Its energy and levels include that reaction.", "Bare: The defect may have further levels in its own layer's wider gap, since a charge whose orbital lies in the bands of Si can't be kept on it here.", "With the passivant: In charge −2 the atoms ended in different forms in HSE06 and r²SCAN, so part of their difference is one of structure.", "With the passivant: In HSE06's charge 0, −1 and −2 the stack has rebonded well beyond the defect, and an atom over 5 Å away has moved by over 1 Å. Its energy and levels include that rearrangement.", "With the passivant: In HSE06's charge 0 one of the stack's own H atoms has left its bond (N141–H142), which makes another defect. Its energy and levels include that reaction.", "With the passivant: The defect may have further levels in its own layer's wider gap, since a charge whose orbital lies in the bands of Si can't be kept on it here.", "With the passivant: A level within about 1 eV of an edge of amorphous Si₃N₄ may be that of a carrier which the glass traps by itself, beside the defect.", "Bare: In HSE06's charge +1, 0 and −1 the atoms that have moved or rebonded reach nearly or right across the cell, so that form may need its own periodic images. "], "conventions": "Edges, levels and orbitals count from each functional's own valence edge of Si, where that layer comes nearest to the bare defect, though a lone interstitial inside that layer counts from the edge at its own place. A built-in field makes that edge vary with depth, which moves any energy that changes the charge. A binding energy is what it takes to remove the passivant, and a reaction energy is negative where passivation gives energy off. An energy at an edge or at mid-gap has the Fermi level there in Si, and each defect in its lowest held charge. Atoms keep their numbers in the clean stack, added ones follow those, and z runs across the layers. Each near atom is at its periodic image nearest the defect, so a bond may cross the cell's edge. An IAO charge is an atom's charge in our DFT code's intrinsic atomic orbitals.", "band_edges_eV": {"HSE06": {"Si": {"valence": 0.0, "conduction": 1.13}, "amorphous Si₃N₄": {"valence": -1.46, "conduction": 2.98}}, "HISS": {"Si": {"valence": 0.0, "conduction": 1.41}, "amorphous Si₃N₄": {"valence": -1.74, "conduction": 3.54}}, "TASK": {"Si": {"valence": 0.0, "conduction": 1.0}, "amorphous Si₃N₄": {"valence": -1.36, "conduction": 3.15}}, "r²SCAN": {"Si": {"valence": 0.0, "conduction": 0.76}, "amorphous Si₃N₄": {"valence": -1.12, "conduction": 2.43}}, "G₀W₀ from HSE06, in the bulk crystal, on HSE06's scale, with no like correction to the defect's levels": {"known_error": "G₀W₀'s edges aren't shown to be better than the hybrids'. It has no vertex terms or vibrations, its gap of Si is 1.41 eV, or 26% over the 1.12 measured at room temperature, and a start from r²SCAN made seven crystals' gaps 6 to 15% narrower.", "Si": {"valence": -0.55, "conduction": 0.86}}}, "binding_energy_eV": {"against a free F atom": {"with both in charge 0": {"HSE06": 6.39, "HISS": 6.57, "r²SCAN": 6.58}, "with both in charge −1": {"HSE06": 4.81, "HISS": 5.13, "r²SCAN": 5.19}, "at the valence edge": {"HSE06": 5.91, "HISS": 5.89, "r²SCAN": 6.47}, "at mid-gap": {"HSE06": 6.39, "HISS": 6.57, "r²SCAN": 6.58}, "at the conduction edge": {"HSE06": 6.39, "HISS": 6.57, "r²SCAN": 6.58}}, "against interstitial F, as found at one place 4.5 Å into the amorphous Si₃N₄": {"at the valence edge, where HSE06 gives that the charge −1": {"HSE06": 3.44, "r²SCAN": 3.42}, "at mid-gap, where HSE06 gives that the charge −1": {"HSE06": 3.35, "r²SCAN": 3.15}, "at the conduction edge, where HSE06 gives that the charge −1": {"HSE06": 2.79, "r²SCAN": 2.77}}}, "reaction_energy_at_mid-gap_eV": {"exchanging atoms with F₂ molecules": {"HSE06": -5.61, "HISS": -5.92, "r²SCAN": -5.72}, "from HF, giving off 1/2 H₂": {"HSE06": -2.7, "HISS": -2.88, "r²SCAN": -2.9}}, "effect on the gap of Si": {"bare, it has a deep level in the gap; with the passivant, it is neutral across the gap": ["HSE06", "HISS", "TASK", "r²SCAN"]}, "lowest_held_charges_as_the_Fermi_level_rises_through_that_gap": {"bare": {"HSE06": ["+1", "0"], "HISS": ["+1", "0"], "TASK": ["+1", "0"], "r²SCAN": ["+1", "0"]}, "passivated": {"HSE06": ["0"], "HISS": ["0"], "TASK": ["0"], "r²SCAN": ["0"]}}, "charge_transition_levels_eV": {"bare": {"+1/0": {"HSE06": 0.47, "HISS": 0.67, "TASK": 0.11, "r²SCAN": 0.11}, "0/−1": {"HSE06": 1.2, "HISS": 1.55, "TASK": 1.06, "r²SCAN": 0.94}}, "passivated": {"0/−1, which are never the lowest together in HSE06": {"HSE06": 2.77, "HISS": 2.99, "TASK": 2.53, "r²SCAN": 2.32}, "0/−2": {"HSE06": 2.52, "HISS": 2.83, "TASK": 2.41, "r²SCAN": 2.27}, "−1/−2, which are never the lowest together in HSE06": {"HSE06": 2.26, "HISS": 2.66, "TASK": 2.28}}}, "agreement_of_the_functionals": {"spread_of_the_binding_energy_at_mid-gap": "0.19 eV, or 3% of HSE06's binding energy", "all_give_the_reaction_with_the_elements_one_sign": true}, "bare_at_mid-gap_in_HSE06": [{"charge": "0", "net_spin_moment_mu_B": 1, "atoms": [{"atom": "Si163", "bonds_angstrom": {"N143": 1.733, "N245": 1.75, "N222": 1.775}, "bond_angles_degrees": [109.3, 110.0, 112.3], "iao_charge": 1.08, "iao_charge_in_the_clean_stack": 1.45}, {"atom": "Si191", "bonds_angstrom": {"N208": 1.692, "N242": 1.715, "N248": 1.795, "Si158": 2.428}, "bond_angles_degrees": [104.5, 106.7, 106.8, 109.4, 113.1, 116.0], "iao_charge": 1.14, "iao_charge_in_the_clean_stack": 1.47}, {"atom": "Si192", "bonds_angstrom": {"N206": 1.705, "N141": 1.739, "N242": 1.744, "N200": 1.759}, "bond_angles_degrees": [91.7, 94.4, 109.5, 115.3, 115.9, 125.8], "iao_charge": 1.48, "iao_charge_in_the_clean_stack": 1.47}, {"atom": "Si121", "bonds_angstrom": {"H122": 1.48, "N218": 1.691, "N238": 1.742, "N201": 1.754}, "bond_angles_degrees": [94.9, 103.0, 111.5, 113.6, 115.4, 118.9], "iao_charge": 1.22, "iao_charge_in_the_clean_stack": 1.25}, {"atom": "N228", "bonds_angstrom": {"Si182": 1.688, "Si184": 1.696, "Si171": 1.9}, "bond_angles_degrees": [94.8, 125.9, 132.4], "iao_charge": -1.14, "iao_charge_in_the_clean_stack": -1.14}, {"atom": "N141", "bonds_angstrom": {"Si190": 1.67, "Si192": 1.739, "Si171": 1.793}, "bond_angles_degrees": [94.6, 117.3, 145.7], "iao_charge": -1.16, "iao_charge_in_the_clean_stack": -1.03}, {"atom": "H142", "bonds_angstrom": {"N242": 1.014}, "iao_charge": 0.31, "iao_charge_in_the_clean_stack": 0.31}, {"atom": "Si158", "bonds_angstrom": {"N133": 1.721, "N227": 1.788, "Si117": 2.413, "Si191": 2.428}, "bond_angles_degrees": [89.0, 96.2, 98.3, 112.1, 127.8, 135.8], "iao_charge": 0.77, "iao_charge_in_the_clean_stack": 1.19}], "distances_across_the_defect_angstrom": {"Si191–Si192": 3.37, "Si163–Si191": 3.5, "Si163–Si192": 4.22}, "new_bonds_angstrom": {"Si121–N238": 1.74, "N141–Si192": 1.74, "H142–N242": 1.01, "N147–Si190": 1.91, "Si158–Si191": 2.43, "Si171–N228": 1.9}, "broken_bonds_angstrom": {"Si121–N228": 3.06, "N141–H142": 2.17, "Si158–N238": 3.8, "Si190–N242": 3.26}, "largest_move_of_a_host_atom_angstrom": {"within 5 Å": 2.17, "beyond": 1.89}, "hirshfeld_spins": {"Si163": 0.53, "N222": 0.08}, "hyperfine_couplings_MHz": [{"atom": "Si163", "isotope": "Si-29", "isotropic": -825.0, "principal_values": [-940.4, -767.9, -766.8]}, {"atom": "N245", "isotope": "N-14", "isotropic": 31.7, "principal_values": [28.7, 28.9, 37.6]}, {"atom": "N143", "isotope": "N-14", "isotropic": 23.7, "principal_values": [21.2, 21.6, 28.3]}, {"atom": "N222", "isotope": "N-14", "isotropic": 12.3, "principal_values": [7.7, 8.0, 21.1]}], "localised_orbitals": [{"eV": -0.3, "spin": "up", "filling": 1.0, "share_on_the_near_atoms": 0.5, "largest_shares": {"Si163": 0.27, "N222": 0.06, "N245": 0.04}}], "included_correction_for_periodic_images_eV": -0.02}], "passivated_in_HSE06": [{"charge": "0", "net_spin_moment_mu_B": 0, "atoms": [{"atom": "F254", "bonds_angstrom": {"Si163": 1.594}, "iao_charge": -0.53}, {"atom": "Si121", "bonds_angstrom": {"H122": 1.48, "N218": 1.69, "N238": 1.741, "N201": 1.753}, "bond_angles_degrees": [94.9, 103.1, 111.5, 113.5, 115.4, 118.9], "iao_charge": 1.22, "iao_charge_in_the_clean_stack": 1.25}, {"atom": "N228", "bonds_angstrom": {"Si182": 1.685, "Si184": 1.695, "Si171": 1.899}, "bond_angles_degrees": [95.0, 126.0, 132.3], "iao_charge": -1.14, "iao_charge_in_the_clean_stack": -1.14}, {"atom": "N141", "bonds_angstrom": {"Si190": 1.669, "Si192": 1.739, "Si171": 1.793}, "bond_angles_degrees": [94.5, 117.1, 146.2], "iao_charge": -1.16, "iao_charge_in_the_clean_stack": -1.03}, {"atom": "H142", "bonds_angstrom": {"N242": 1.013}, "iao_charge": 0.31, "iao_charge_in_the_clean_stack": 0.31}, {"atom": "Si158", "bonds_angstrom": {"N133": 1.72, "N227": 1.788, "Si117": 2.416, "Si191": 2.417}, "bond_angles_degrees": [88.9, 96.5, 98.5, 111.6, 127.9, 136.0], "iao_charge": 0.77, "iao_charge_in_the_clean_stack": 1.19}, {"atom": "N238", "bonds_angstrom": {"Si121": 1.741, "Si118": 1.746, "Si184": 1.769}, "bond_angles_degrees": [104.1, 110.9, 144.6], "iao_charge": -1.11, "iao_charge_in_the_clean_stack": -1.14}, {"atom": "Si190", "bonds_angstrom": {"N141": 1.669, "N253": 1.718, "N149": 1.735, "N147": 1.907}, "bond_angles_degrees": [85.4, 105.6, 109.8, 110.4, 118.8, 121.8], "iao_charge": 1.49, "iao_charge_in_the_clean_stack": 1.5}], "new_bonds_angstrom": {"Si121–N238": 1.74, "N141–Si192": 1.74, "H142–N242": 1.01, "N147–Si190": 1.91, "Si158–Si191": 2.42, "Si163–F254": 1.59, "Si171–N228": 1.9}, "broken_bonds_angstrom": {"Si121–N228": 3.06, "N141–H142": 2.18, "Si158–N238": 3.78, "Si190–N242": 3.23}, "largest_move_of_a_host_atom_angstrom": {"within 5 Å": 2.2, "beyond": 1.88}, "included_correction_for_periodic_images_eV": -0.02, "near_atoms_angstrom": {"F254": [0.0, 0.0, 0.0], "Si163": [0.6, 1.47, 0.03], "N245": [-0.74, 2.4, -0.53], "N143": [1.01, 1.87, 1.64], "N248": [1.81, -1.24, -1.58], "N222": [1.99, 1.57, -1.03], "Si114": [1.59, 0.39, -2.3], "N242": [1.45, -2.17, 1.24], "N230": [-1.65, 1.48, 1.87], "Si191": [2.52, -1.55, 0.05], "N206": [-1.37, -1.48, 2.34], "N208": [3.07, -0.09, 0.71], "Si181": [-2.26, 2.19, 0.41], "Si192": [0.26, -1.95, 2.51], "Si177": [-2.03, 0.03, 2.81], "H144": [1.91, 2.35, 1.72], "Si105": [-0.65, 0.93, -3.3], "H142": [1.3, -3.15, 1.02], "Si171": [-1.91, -3.34], "N141": [-0.17, -3.63, 2.56], "N218": [-2.94, 3.72, 0.99], "N201": [-2.01, 4.79, -1.12], "Si158": [4.48, -2.91, -0.36], "Si184": [-3.11, -4.37, 0.07], "N228": [-2.04, -4.97, 1.24], "Si182": [-1.89, 4.97, 1.71], "Si121": [-3.57, 4.49, -0.38], "Si190": [0.96, -4.69, 3.18], "H122": [-4.58, 3.72, -1.14], "Si117": [4.97, -2.17, -2.61], "N133": [-5.44, -2.57, 0.07], "N149": [2.08, -5.45, 2.1], "N253": [1.79, -3.95, 4.49], "N227": [4.38, -4.49, 0.48], "N238": [-4.4, -5.57, -0.02], "N147": [0.04, -5.68, 4.53], "Si118": [5.42, 5.75, -0.06]}}, {"charge": "−1", "net_spin_moment_mu_B": 1, "atoms": [{"atom": "F254", "bonds_angstrom": {"Si163": 1.615}, "iao_charge": -0.53}, {"atom": "Si192", "bonds_angstrom": {"N200": 1.753, "N242": 1.783, "N206": 1.786}, "bond_angles_degrees": [102.6, 107.2, 119.4], "iao_charge": 1.07, "iao_charge_in_the_clean_stack": 1.47}, {"atom": "Si121", "bonds_angstrom": {"H122": 1.491, "N218": 1.697, "N201": 1.728, "N238": 1.755}, "bond_angles_degrees": [100.2, 102.6, 108.9, 114.0, 115.7, 115.8], "iao_charge": 1.23, "iao_charge_in_the_clean_stack": 1.25}, {"atom": "N228", "bonds_angstrom": {"Si182": 1.688, "Si184": 1.702, "Si183": 2.074}, "bond_angles_degrees": [78.3, 118.5, 132.8], "iao_charge": -1.14, "iao_charge_in_the_clean_stack": -1.14}, {"atom": "Si158", "bonds_angstrom": {"N133": 1.738, "N227": 1.745, "Si117": 2.416, "Si191": 2.47}, "bond_angles_degrees": [92.5, 93.7, 101.4, 108.2, 132.1, 133.1], "iao_charge": 0.8, "iao_charge_in_the_clean_stack": 1.19}, {"atom": "N238", "bonds_angstrom": {"Si118": 1.751, "Si121": 1.755, "Si184": 1.8}, "bond_angles_degrees": [102.0, 106.0, 148.8], "iao_charge": -1.12, "iao_charge_in_the_clean_stack": -1.14}], "new_bonds_angstrom": {"Si121–N238": 1.75, "Si158–Si191": 2.47, "Si163–F254": 1.62, "Si183–N228": 2.07}, "broken_bonds_angstrom": {"Si121–N228": 2.75, "Si158–N238": 3.82}, "largest_move_of_a_host_atom_angstrom": {"within 5 Å": 1.41, "beyond": 2.33}, "hirshfeld_spins": {"Si192": 0.54}, "hyperfine_couplings_MHz": [{"atom": "Si192", "isotope": "Si-29", "isotropic": -1072.0, "principal_values": [-1210.6, -1003.1, -1002.2]}, {"atom": "F254", "isotope": "F-19", "isotropic": 147.5, "principal_values": [119.4, 120.0, 203.2]}, {"atom": "N206", "isotope": "N-14", "isotropic": 29.4, "principal_values": [26.7, 27.0, 34.6]}, {"atom": "N200", "isotope": "N-14", "isotropic": 24.5, "principal_values": [20.9, 21.2, 31.3]}], "included_correction_for_periodic_images_eV": 0.07}, {"charge": "−2", "net_spin_moment_mu_B": 0, "atoms": [{"atom": "F254", "bonds_angstrom": {"Si163": 1.614}, "iao_charge": -0.53}, {"atom": "Si121", "bonds_angstrom": {"H122": 1.492, "N218": 1.695, "N201": 1.727, "N238": 1.754}, "bond_angles_degrees": [100.6, 102.7, 108.9, 114.1, 115.3, 115.5], "iao_charge": 1.23, "iao_charge_in_the_clean_stack": 1.25}, {"atom": "N228", "bonds_angstrom": {"Si182": 1.691, "Si184": 1.699, "Si183": 2.032}, "bond_angles_degrees": [79.1, 118.3, 133.7], "iao_charge": -1.14, "iao_charge_in_the_clean_stack": -1.14}, {"atom": "Si158", "bonds_angstrom": {"N133": 1.74, "N227": 1.748, "Si117": 2.424, "Si191": 2.466}, "bond_angles_degrees": [91.9, 93.6, 102.0, 108.0, 131.7, 133.9], "iao_charge": 0.79, "iao_charge_in_the_clean_stack": 1.19}, {"atom": "N238", "bonds_angstrom": {"Si118": 1.748, "Si121": 1.754, "Si184": 1.804}, "bond_angles_degrees": [102.0, 106.3, 148.9], "iao_charge": -1.12, "iao_charge_in_the_clean_stack": -1.14}], "new_bonds_angstrom": {"Si121–N238": 1.75, "Si158–Si191": 2.47, "Si163–F254": 1.61, "Si183–N228": 2.03}, "broken_bonds_angstrom": {"Si121–N228": 2.73, "Si158–N238": 3.82}, "largest_move_of_a_host_atom_angstrom": {"within 5 Å": 1.33, "beyond": 2.34}, "localised_orbitals": [{"eV": 1.58, "spin": "both", "filling": 1.0, "share_on_the_near_atoms": 0.75, "largest_shares": {"Si192": 0.48, "N200": 0.08}}], "included_correction_for_periodic_images_eV": 0.3}], "higher_forms_with_the_passivant": {"charge 0": {"HSE06": [{"eV_higher": 0.23, "net_spin_moment_mu_B": 0, "new_bonds_angstrom": {"Si121–N238": 1.75, "N141–Si192": 1.81, "H142–N228": 1.01, "Si158–Si191": 2.44, "Si163–F254": 1.6}, "broken_bonds_angstrom": {"Si121–N228": 2.88, "N141–H142": 2.05, "Si158–N238": 3.82}}], "r²SCAN": [{"eV_higher": 0.26, "net_spin_moment_mu_B": 0, "new_bonds_angstrom": {"Si121–N238": 1.76, "N141–Si192": 1.81, "H142–N228": 1.01, "Si158–Si191": 2.43, "Si163–F254": 1.61}, "broken_bonds_angstrom": {"Si121–N228": 2.88, "N141–H142": 2.06, "Si158–N238": 3.82}}, {"eV_higher": 2.59, "net_spin_moment_mu_B": 0, "new_bonds_angstrom": {"Si121–N238": 1.74, "N141–Si192": 1.87, "H142–N242": 1.01, "N147–Si190": 1.94, "Si158–Si191": 2.39, "Si171–N228": 1.95, "Si192–F254": 1.69}, "broken_bonds_angstrom": {"Si121–N228": 3.08, "N141–H142": 2.25, "Si158–N238": 3.77, "Si190–N242": 3.1}}, {"eV_higher": 3.22, "net_spin_moment_mu_B": 0, "new_bonds_angstrom": {"Si163–F254": 1.63}}, {"eV_higher": 3.43, "net_spin_moment_mu_B": 0, "new_bonds_angstrom": {"Si163–F254": 1.72, "Si192–F254": 1.91}}, {"eV_higher": 3.69, "net_spin_moment_mu_B": 0, "new_bonds_angstrom": {"N143–Si192": 1.88, "H144–Si163": 1.47, "Si163–F254": 2.08, "Si191–F254": 1.74}, "broken_bonds_angstrom": {"N143–H144": 2.37}}, {"eV_higher": 3.87, "net_spin_moment_mu_B": 0, "new_bonds_angstrom": {"Si163–Si191": 2.45, "Si191–F254": 1.72}}, {"eV_higher": 4.78, "net_spin_moment_mu_B": 0, "new_bonds_angstrom": {"Si105–Si163": 2.33, "N143–Si192": 1.81, "Si163–F254": 1.65}, "broken_bonds_angstrom": {"Si105–Si114": 3.24, "N143–Si163": 3.48}}]}, "charge −1": {"r²SCAN": [{"eV_higher": 1.01, "net_spin_moment_mu_B": 1, "new_bonds_angstrom": {"Si121–N238": 1.74, "N141–Si192": 1.86, "H142–N242": 1.01, "N147–Si190": 1.95, "Si158–Si191": 2.4, "Si171–N228": 1.93, "Si192–F254": 1.66}, "broken_bonds_angstrom": {"Si121–N228": 3.06, "N141–H142": 2.25, "Si158–N238": 3.79, "Si190–N242": 3.12}}, {"eV_higher": 2.23, "net_spin_moment_mu_B": 1, "new_bonds_angstrom": {"Si163–Si191": 2.39, "Si191–F254": 1.71}}]}, "charge −2": {"HSE06": [{"eV_higher": 0.18, "net_spin_moment_mu_B": 0, "new_bonds_angstrom": {"Si114–Si163": 2.28, "Si121–N238": 1.74, "N141–Si192": 1.86, "H142–N242": 1.01, "N147–Si190": 1.95, "Si158–Si191": 2.4, "Si171–N228": 1.92, "Si192–F254": 1.65}, "broken_bonds_angstrom": {"Si121–N228": 3.05, "N141–H142": 2.25, "Si158–N238": 3.78, "Si190–N242": 3.09}}], "r²SCAN": [{"eV_higher": 1.55, "net_spin_moment_mu_B": 0, "new_bonds_angstrom": {"Si114–F254": 1.82, "Si121–N238": 1.75, "N141–Si192": 1.75, "H142–N242": 1.02, "N147–Si190": 1.92, "Si158–Si191": 2.39, "Si171–N228": 1.89}, "broken_bonds_angstrom": {"Si121–N228": 3.05, "N141–H142": 2.19, "Si158–N238": 3.79, "Si190–N242": 3.19}}, {"eV_higher": 1.62, "net_spin_moment_mu_B": 0, "new_bonds_angstrom": {"Si163–Si191": 2.38, "Si191–F254": 1.72}}]}}, "run_times": ["r²SCAN relaxation in our DFT code, 26 runs (252 to 254 atoms): 48 to 544 s each on 16 vCPUs (AMD EPYC, Intel Xeon, Intel Xeon 6975P-C).", "search of the defect's forms with the learned potential PET-MAD, 6 runs (252 to 254 atoms): 288 to 814 s each on 16 vCPUs (AMD EPYC, Intel Xeon).", "r²SCAN single point with a search for lower states in our DFT code, 3 runs (253 to 254 atoms): 81 to 269 s each on 16 vCPUs (AMD EPYC, AMD EPYC 9755, AMD EPYC 9R45).", "r²SCAN rough single points on the proposed forms in our DFT code, 13 runs (252 to 254 atoms): 37 to 190 s each on 16 vCPUs (AMD EPYC, AMD EPYC 9755, AMD EPYC 9R45, Intel Xeon, Intel Xeon 6975P-C).", "relaxations with a learned potential, and not DFT, 17 runs (252 to 254 atoms): 4 to 18 s each on one shared H100.", "r²SCAN relaxation in our DFT code, 57 runs (252 to 253 atoms): 9 to 34 s each on one H100.", "r²SCAN single point with a search for lower states in our DFT code, 16 runs (252 to 253 atoms): 10 to 24 s each on one H100.", "HSE06 relaxation in our DFT code, 3 runs (253 to 254 atoms): 280 to 712 s each on 16 vCPUs (AMD EPYC, AMD EPYC 9755).", "HSE06 single point with a search for lower states in our DFT code, 3 runs (253 to 254 atoms): 389 to 1,186 s each on 32 vCPUs (AMD EPYC, AMD EPYC 9755, Intel Xeon).", "HSE06 relaxation in our DFT code, 13 runs (252 to 253 atoms): 12 to 36 s each on one H100.", "HSE06 single point with a search for lower states in our DFT code, 11 runs (252 to 253 atoms): 29 to 44 s each on one H100.", "HISS single point with a search for lower states in our DFT code, 6 runs (252 to 253 atoms): 44 to 97 s each on one H100.", "HISS single point with a search for lower states in our DFT code (253 atoms): 376 s on 32 vCPUs (AMD EPYC).", "TASK single point with a search for lower states in our DFT code, 6 runs (252 to 253 atoms): 11 to 23 s each on one H100.", "TASK single point with a search for lower states in our DFT code (253 atoms): 80 s on 16 vCPUs (AMD EPYC)."]}